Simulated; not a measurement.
{"material": "amorphous SiO₂/largely crystalline HfO₂ with an oxide layer of Tl", "family": "dipole layers between amorphous silica and largely crystalline hafnia", "design": {"dopant": "Tl", "codopant": null, "share": 50}, "added_cations_1e14_per_cm2": {"Tl": 7.26}, "method": "Learned potentials made this structure. NEP89 quenched the two films, and PET-MAD relaxed them, and then, with every mass set to 25 u, melted the middle of the stack at 5000 K, held it at 3200 K for 4.5 ps, cooled it to 1400 K in 9 ps and then to 100 K, and relaxed it. r²SCAN at 500 eV (PAW, Γ point, dipole correction) then relaxed it for up to 12 steps, towards 0.12 eV/Å. Atoms tagged 0 stayed where the potentials put them, and those tagged 2 moved as one body. The undoped stacks' and crystalline oxides' values were calculated beforehand in the DFT code, with the same PAW files. A threshold shift is the vacuum step of a blank, which is the same stack with a layer of HfO₂, less this stack's.", "check_against_measurements": "This method missed its check: for six elements, differences between mean shifts were 0.32 V off, where 0.25 was allowed and predicting no change gives 0.44. That supports a large change's direction, and not its size. The other quantities are unchecked. No measured shift was compared for Tl.", "limits": "There is no silicon channel, gate metal or fixed charge, and the layer was put at the interface by hand. The potentials have no explicit long-range electrostatics. PET-MAD's energies favour large dipoles more than r²SCAN's do, so it probably exaggerates differences between layers. The slab's free faces can set its gap. The melt's height is fixed by an assumed volume for each oxide, which the added thickness mostly repeats.", "note": "This is one small glass. Its step scatters from glass to glass by 0.6 to 1.2 V, depending on the layer, so only the mean of many is a prediction. A state's shares are as the DFT code divides it among the atoms, and another division would give other shares.", "zero_of_the_shifts": "The blank only adds HfO₂ to HfO₂, which should shift nothing, yet its vacuum step lies 0.26 ± 0.05 V from that of the stack with no layer, for an unknown cause. So the zero of these shifts is unsure by about that much, and those from the blank were mostly more negative than the measured ones.", "threshold_shift_of_all_cells_V": {"mean": -1.111, "standard_error": 0.082, "cells": 122, "mean_from_the_stack_with_no_layer": -0.859}, "r2SCAN": {"vacuum_step_hafnia_less_silica_eV": 0.429, "slab_gap_eV": 2.914, "highest_filled_state_shares": {"Si": 0.01, "O": 0.48, "Hf": 0.03, "Tl": 0.48}, "lowest_empty_state_shares": {"Si": 0.34, "O": 0.62, "Hf": 0.0, "Tl": 0.05}, "threshold_shift_V": -1.67, "largest_force_left_eV_per_angstrom": 0.211, "dopants": {"Tl": {"effective_coordination_number": 3.53, "oxygen_bond_angstrom": 2.579, "share_of_its_oxygens_on_Si": 0.56, "share_of_its_oxygens_on_Hf": 0.48}}, "Si_O_Si_bridges": 46, "oxygens_on_one_Si": 5, "O_O_bonds": 0}, "structure_from_the_learned_potentials": {"cell_angstrom": [10.5, 10.5, 29.0], "elements": "Si Si O O O O Si Si O Si Si Si O O Si O O O O O Si Si Si O Si Si O O Si Si O Si O O O O O Si Si O O O O O O O O O O O Si O Si O O O Si O O O Si O O O O O O O O Si Si O O O O O Hf Hf Hf O O O Hf O O O O O Hf O Hf O Hf O O O O Hf O O Hf O Hf Hf Hf O O Hf Hf O Hf O O O O O Hf O O O O O Hf Hf Hf O Hf O Hf O O O O O O Hf O O O O O Hf O Hf O O Tl Tl O Tl Tl Tl Tl Tl Tl O", "tags": "111011101000100000101010100111110001000011100110010010100101111001100101112111111212122221212121122212221112112222121112212121122211112222221121111111111111", "positions_angstrom": [[1.698, 0.195, 12.237], [8.099, 1.052, 9.198], [1.948, 5.69, 9.492], [2.651, 1.291, 7.184], [0.186, 10.124, 12.068], [8.753, 7.695, 12.485], [4.722, 7.792, 12.421], [8.625, 1.405, 6.074], [7.078, 5.616, 13.859], [2.862, 2.906, 7.114], [1.826, 6.92, 8.467], [10.411, 3.842, 6.025], [4.364, 7.888, 14.008], [6.499, 3.457, 7.348], [7.624, 4.631, 7.392], [4.256, 3.054, 6.193], [7.015, 5.874, 6.568], [8.949, 10.359, 5.652], [4.689, 6.249, 11.916], [7.37, 8.236, 5.526], [9.35, 0.55, 11.959], [3.783, 0.12, 7.221], [2.343, 4.189, 9.934], [3.461, 9.398, 6.19], [7.669, 8.584, 11.767], [7.291, 8.768, 8.732], [8.755, 1.414, 7.718], [7.716, 3.01, 13.669], [9.155, 2.532, 14.258], [7.185, 3.979, 10.099], [8.905, 2.656, 15.867], [4.792, 4.71, 11.492], [2.096, 7.242, 5.321], [6.136, 8.044, 7.842], [7.091, 1.838, 5.588], [10.394, 3.454, 13.538], [9.135, 4.276, 6.937], [0.604, 6.722, 5.808], [6.324, 7.329, 6.379], [3.176, 3.6, 8.573], [1.65, 1.82, 12.469], [9.632, 2.131, 11.548], [5.631, 4.424, 10.128], [7.843, 4.937, 8.955], [9.776, 2.42, 5.442], [7.583, 8.111, 10.167], [1.829, 8.268, 9.406], [1.421, 3.504, 6.608], [3.222, 7.095, 7.644], [7.397, 2.392, 9.794], [3.409, 7.758, 6.166], [8.639, 8.682, 7.773], [7.081, 4.322, 13.002], [4.869, 7.239, 5.657], [3.896, 8.511, 11.144], [10.0, 7.893, 5.543], [8.78, 8.806, 6.125], [2.316, 0.024, 10.709], [7.026, 10.352, 8.98], [7.833, 4.452, 11.508], [0.464, 2.853, 12.078], [5.523, 3.863, 12.656], [0.979, 3.646, 10.7], [5.224, 0.85, 6.997], [3.758, 9.966, 8.682], [9.284, 0.993, 13.71], [3.335, 4.129, 11.189], [0.204, 5.249, 5.188], [0.657, 6.54, 7.426], [3.046, 9.273, 10.003], [5.748, 2.313, 6.476], [9.266, 0.375, 10.065], [3.446, 9.204, 16.688], [6.417, 2.469, 20.249], [7.957, 2.513, 23.807], [6.709, 4.092, 18.124], [7.158, 6.19, 18.243], [5.205, 4.059, 19.637], [4.815, 8.076, 19.814], [6.289, 6.281, 16.406], [3.836, 9.899, 19.484], [2.708, 6.017, 23.8], [10.017, 7.673, 19.538], [10.399, 2.516, 23.75], [1.126, 0.49, 18.061], [7.959, 6.011, 23.802], [2.701, 9.516, 23.804], [10.353, 7.768, 21.793], [9.104, 7.764, 23.38], [0.836, 7.78, 17.983], [6.517, 9.512, 22.279], [0.912, 2.481, 20.173], [9.105, 0.762, 23.382], [0.979, 6.037, 20.132], [7.63, 4.259, 21.99], [8.453, 7.748, 18.015], [2.51, 9.975, 13.383], [3.851, 0.764, 23.38], [5.103, 0.763, 21.795], [7.632, 0.76, 21.994], [4.975, 7.874, 16.091], [5.104, 7.762, 21.793], [3.851, 7.765, 23.377], [3.854, 4.265, 23.381], [10.266, 0.694, 19.508], [6.354, 9.571, 20.07], [3.354, 6.506, 16.448], [1.268, 6.017, 22.274], [7.474, 9.539, 18.138], [6.059, 6.074, 20.028], [6.517, 6.011, 22.278], [7.631, 7.764, 21.992], [5.103, 4.263, 21.797], [10.355, 0.764, 21.794], [1.03, 9.467, 20.138], [10.4, 6.016, 23.747], [2.25, 6.057, 18.075], [4.015, 2.425, 19.289], [6.346, 0.96, 17.978], [2.381, 7.768, 21.985], [2.382, 0.767, 21.988], [3.752, 4.945, 18.69], [6.516, 2.51, 22.28], [7.922, 2.308, 17.621], [1.265, 9.517, 22.274], [9.145, 2.666, 19.09], [5.192, 0.919, 19.664], [10.395, 9.517, 23.749], [1.268, 2.516, 22.276], [2.706, 2.516, 23.805], [8.845, 0.503, 17.766], [9.039, 9.488, 19.714], [8.945, 5.751, 19.385], [3.077, 7.536, 19.185], [5.142, 9.512, 23.747], [9.104, 4.261, 23.377], [5.148, 2.512, 23.753], [5.15, 6.016, 23.753], [7.953, 9.513, 23.812], [2.382, 4.266, 21.99], [0.879, 4.562, 17.933], [10.402, 4.257, 19.644], [10.354, 4.262, 21.791], [2.201, 9.328, 18.354], [6.602, 9.183, 16.193], [6.174, 8.474, 12.35], [9.788, 6.304, 10.907], [8.662, 6.957, 14.894], [7.942, 10.189, 12.007], [3.605, 0.711, 15.093], [2.338, 2.604, 17.442], [0.462, 10.401, 8.388], [1.72, 7.956, 14.672], [4.975, 4.441, 15.712], [6.722, 0.274, 14.328], [5.817, 7.901, 18.161]]}, "structure_after_r2SCAN": {"cell_angstrom": [10.5, 10.5, 29.0], "elements": "Si Si O O O O Si Si O Si Si Si O O Si O O O O O Si Si Si O Si Si O O Si Si O Si O O O O O Si Si O O O O O O O O O O O Si O Si O O O Si O O O Si O O O O O O O O Si Si O O O O O Hf Hf Hf O O O Hf O O O O O Hf O Hf O Hf O O O O Hf O O Hf O Hf Hf Hf O O Hf Hf O Hf O O O O O Hf O O O O O Hf Hf Hf O Hf O Hf O O O O O O Hf O O O O O Hf O Hf O O Tl Tl O Tl Tl Tl Tl Tl Tl O", "tags": "111011101000100000101010100111110001000011100110010010100101111001100101112111111212122221212121122212221112112222121112212121122211112222221121111111111111", "positions_angstrom": [[1.672, 0.087, 12.229], [8.168, 0.982, 9.186], [1.932, 5.699, 9.487], [2.651, 1.291, 7.184], [0.14, 10.132, 12.05], [8.817, 8.238, 12.48], [4.893, 7.757, 12.072], [8.625, 1.405, 6.074], [7.677, 6.036, 13.395], [2.862, 2.906, 7.114], [1.826, 6.92, 8.467], [10.411, 3.842, 6.025], [4.464, 7.435, 13.589], [6.499, 3.457, 7.348], [7.624, 4.631, 7.392], [4.256, 3.054, 6.193], [7.015, 5.874, 6.568], [8.949, 10.359, 5.652], [5.255, 6.394, 11.274], [7.37, 8.236, 5.526], [9.372, 0.631, 11.876], [3.783, 0.12, 7.221], [2.454, 4.249, 9.966], [3.461, 9.398, 6.19], [7.647, 8.881, 11.671], [7.291, 8.768, 8.732], [8.755, 1.414, 7.718], [7.832, 3.352, 13.864], [9.207, 2.573, 14.24], [7.314, 3.879, 10.079], [9.04, 2.38, 15.842], [5.022, 4.815, 11.375], [2.096, 7.242, 5.321], [6.136, 8.044, 7.842], [7.091, 1.838, 5.588], [10.488, 3.427, 13.508], [9.135, 4.276, 6.937], [0.604, 6.722, 5.808], [6.324, 7.329, 6.379], [3.176, 3.6, 8.573], [1.726, 1.703, 12.552], [9.819, 2.141, 11.39], [5.723, 4.086, 10.126], [7.843, 4.937, 8.955], [9.776, 2.42, 5.442], [7.6, 8.147, 10.168], [1.765, 8.287, 9.356], [1.421, 3.504, 6.608], [3.222, 7.095, 7.644], [7.546, 2.323, 9.784], [3.409, 7.758, 6.166], [8.639, 8.682, 7.773], [7.314, 4.583, 12.973], [4.869, 7.239, 5.657], [3.867, 8.435, 10.981], [10.0, 7.893, 5.543], [8.78, 8.806, 6.125], [2.278, 0.0, 10.684], [7.026, 10.352, 8.98], [7.971, 4.334, 11.464], [0.606, 2.796, 12.096], [5.679, 4.286, 12.758], [1.206, 3.61, 10.786], [5.224, 0.85, 6.997], [3.758, 9.966, 8.682], [9.234, 1.103, 13.543], [3.484, 4.418, 11.195], [0.204, 5.249, 5.188], [0.657, 6.54, 7.426], [2.99, 9.271, 9.947], [5.748, 2.313, 6.476], [9.398, 0.304, 9.946], [3.614, 8.521, 16.221], [6.528, 1.774, 19.617], [8.079, 1.827, 23.221], [6.723, 3.442, 17.619], [7.236, 5.497, 17.684], [5.235, 3.385, 19.087], [4.896, 7.378, 19.246], [6.316, 5.536, 15.871], [3.906, 9.191, 18.96], [2.829, 5.332, 23.215], [10.13, 6.958, 18.981], [10.521, 1.83, 23.164], [1.186, -0.237, 17.479], [8.081, 5.326, 23.216], [2.822, 8.831, 23.218], [10.474, 7.082, 21.207], [9.226, 7.079, 22.794], [0.922, 7.084, 17.403], [6.639, 8.827, 21.694], [1.085, 1.796, 19.555], [9.226, 0.076, 22.796], [1.082, 5.354, 19.55], [7.752, 3.573, 21.404], [8.543, 7.061, 17.52], [2.433, 9.663, 13.256], [3.973, 0.078, 22.794], [5.225, 0.077, 21.209], [7.754, 0.074, 21.408], [5.155, 7.214, 15.583], [5.225, 7.076, 21.207], [3.973, 7.08, 22.791], [3.975, 3.579, 22.795], [10.377, 0.023, 18.966], [6.442, 8.889, 19.525], [3.39, 5.849, 15.808], [1.389, 5.332, 21.688], [7.601, 8.877, 17.723], [6.141, 5.403, 19.459], [6.639, 5.326, 21.693], [7.753, 7.078, 21.406], [5.225, 3.577, 21.211], [10.476, 0.078, 21.208], [1.138, 8.764, 19.568], [10.522, 5.331, 23.161], [2.334, 5.384, 17.442], [4.069, 1.755, 18.752], [6.386, 0.217, 17.451], [2.503, 7.082, 21.4], [2.504, 0.081, 21.402], [3.851, 4.275, 18.052], [6.638, 1.824, 21.694], [7.915, 1.7, 17.401], [1.386, 8.831, 21.688], [9.214, 1.964, 18.806], [5.214, 0.23, 19.107], [10.517, 8.831, 23.163], [1.39, 1.83, 21.69], [2.828, 1.831, 23.22], [8.902, -0.105, 17.333], [9.147, 8.787, 19.189], [9.049, 5.024, 18.788], [3.175, 6.825, 18.595], [5.264, 8.827, 23.161], [9.226, 3.575, 22.791], [5.27, 1.827, 23.168], [5.272, 5.331, 23.167], [8.074, 8.827, 23.226], [2.504, 3.58, 21.404], [0.976, 3.882, 17.344], [10.525, 3.571, 19.076], [10.476, 3.576, 21.205], [2.287, 8.627, 17.804], [6.79, 8.494, 15.654], [6.126, 8.779, 12.204], [9.807, 6.391, 11.445], [9.05, 7.359, 14.774], [7.838, 10.514, 11.759], [3.856, 0.064, 14.837], [2.309, 1.89, 16.89], [0.484, 10.38, 8.254], [1.935, 7.176, 14.018], [4.841, 3.666, 15.369], [6.943, 0.104, 14.485], [5.946, 7.235, 17.614]]}, "run_times": ["melt and quench of 2 cells with the learned potential PET-MAD, 64 runs (156 atoms): 1,839 to 5,260 s each on 4 vCPUs (AMD EPYC, Intel Xeon).", "r²SCAN relaxation, 122 runs (156 atoms): 89 to 1,435 s each on 16 vCPUs (AMD EPYC, Intel Xeon).", "HSE06 single point, 4 runs (156 atoms): 441 to 870 s each on 16 vCPUs (AMD EPYC, Intel Xeon)."]}